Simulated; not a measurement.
{"formula": "Sr2Zn3GaSn4", "space_group": "P-4m2", "property": "orbital make-up of the electronic states", "method": {"name": "r²SCAN, with Löwdin's projections of the states", "program": "our DFT code", "known_error": "In our tests on 61 crystals, our DFT code and VASP agreed within 0.05 eV on a centre and 1 point on a share nine times in ten, but another choice of orbitals often changes a share by 10 to 60% of itself, and typically moves a centre by 0.1 eV, or by 0.3 for an early metal's d and 0.7 for a metal's p."}, "notes": ["Our DFT code projects the states on free atoms' orbitals, made orthogonal by Löwdin's method, and our own script averages over energy, so counts and shares are approximate.", "A shell's centre is the mean energy of the middle 80% of its filled states, over all its element's atoms, and its marks are the means around their 10% and 90% points. Its count includes its share of the bonds, so a formally empty shell has one too.", "In our tests against measurement (in arXiv:1505.05245 and arXiv:2007.11150), r²SCAN put the d states of Zn and Cd 1.6 to 3.2 eV too high.", "Energies are from the Fermi level, and states are counted down to −17 eV. A shell may have gaps between its marks, so its centre is a mean and needn't be a level. Weight in a distant band can pull a mark far out, and the centre too.", "Densities of states are of both spins, and are converged to about 5%, except beside narrow peaks and in dips. Those at the Fermi level are averaged over about 0.1 eV, so beside a steep edge they take in its tail.", "The rest of the states lies in shells that aren't named, such as most elements' outer s, or in no orbital, as between the atoms. Most metals' empty p shells aren't projected on, so their neighbours' counts and shares take in part of that weight.", "The empty d shell of Sr is projected on for the shares, and not for the counts.", "The d shell of Sr is wide enough to take in part of the neighbours' states, so its weight at the Fermi level can be too high.", "These states are calculated without spin–orbit coupling, which would split Sn 5p.", "The remaining notes are on the crystal's structure and ground state.", "r²SCAN puts grey tin, the reference for Sn, about 0.1 eV per atom too far below white tin, the metal (against the real difference in Mehl et al., arXiv:2010.07168). So a metal's formation energy can be about 0.1 eV too high for each Sn atom, as our fit to measured intermetallics also finds, with a wide scatter. That changes its energy above the hull only where elemental Sn is a competing phase."], "structure": {"cell": {"a": 4.73, "c": 11.088}, "sites": [["Sr", "2g", 0, 0.5, 0.2452], ["Zn", "1a", 0, 0, 0], ["Zn", "2g", 0, 0.5, 0.6339], ["Ga", "1b", 0.5, 0.5, 0], ["Sn", "1c", 0.5, 0.5, 0.5], ["Sn", "1d", 0, 0, 0.5], ["Sn", "2g", 0, 0.5, 0.8696]], "relaxed_in": "r²SCAN", "starting_structure": "a calculated one from the Alexandria database"}, "values": {"filled_shells": {"Zn 3d": {"electrons_per_atom": 10.0, "centre_eV": -7.89, "lower_mark_eV": -8.2, "upper_mark_eV": -7.6}, "Ga 4s": {"electrons_per_atom": 1.3, "centre_eV": -6.58, "lower_mark_eV": -10.0, "upper_mark_eV": -1.7}, "Ga 4p": {"electrons_per_atom": 2.3, "centre_eV": -4.09, "lower_mark_eV": -8.8, "upper_mark_eV": -1.2}, "Sn 5s": {"electrons_per_atom": 1.6, "centre_eV": -7.64, "lower_mark_eV": -10.0, "upper_mark_eV": -3.0}, "Sn 5p": {"electrons_per_atom": 3.5, "centre_eV": -2.97, "lower_mark_eV": -6.8, "upper_mark_eV": -0.8}}, "states_at_the_fermi_level_per_eV_per_atom": 0.23, "mean_states_per_eV_per_atom_in_ranges_from_the_fermi_level": {"−1.5 to 0 eV": 0.32, "−0.3 to 0 eV": 0.22, "0 to 0.3 eV": 0.22, "0 to 1.5 eV": 0.39}, "shares_at_the_fermi_level_percent": {"Sn 5p": 50, "Sr 4d": 13, "Sn 5s": 8, "Ga 4p": 8, "Ga 4s": 6, "Zn 3d": 1, "the rest": 15}, "states_at_the_fermi_level_per_eV_per_atom_of_its_element": {"Sr 4d": 0.15, "Zn 3d": 0.007, "Ga 4s": 0.14, "Ga 4p": 0.17, "Sn 5s": 0.048, "Sn 5p": 0.29}}, "ground_state": {"method": "r²SCAN", "program": "our DFT code", "energy_above_hull_meV_per_atom": 22, "magnetic_order": "none"}, "notes_on_the_results": {"notes": ["Within 1.5 eV of the Fermi level the density of states, per eV and atom and averaged over about 0.1 eV, is highest (0.64) at +1.25 eV. Within 1.5 eV of the Fermi level it is lowest (0.20) at −0.55 eV."]}, "run_times": {"this_property": ["Our DFT code, r²SCAN single point with density of states, 2 runs (10 atoms, 256 k-points, 1,176-point k-mesh for the density of states): 37 s each on 16 vCPUs (AMD EPYC).", "Of these, the runs added for the analysis of the shells (methods run: r²SCAN) used 9.9 vCPU-minutes.", "Of these, the runs added for the analysis of the Fermi level (methods run: r²SCAN) used 9.9 vCPU-minutes.", "A calculation may also rest on runs that weren't added for it."]}}